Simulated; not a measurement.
{"formula": "Zn8Se7S", "space_group": "F-43m", "property": "shifts of the vibrations at Γ with pressure", "method": {"name": "harmonic modes at Γ, from force constants by perturbation theory in r²SCAN, in cells with 2% less and more volume, with the shape and atoms relaxed", "program": "The DFT code, with our own scripts for the modes and their slopes", "known_error": "In our tests on 14 insulators without moments, half of 62 measured slopes, all under 10 cm⁻¹ per GPa, were met within 0.4, and nine in ten within 1.1."}, "notes": ["A Grüneisen parameter is −d ln ν/d ln V, and a slope is that times the frequency over the bulk modulus, both at zero pressure and 0 K.", "In our tests, two codes' Grüneisen parameters differed by up to 0.15 for lines above 170 cm⁻¹, and mostly by up to 0.4 for those from 90 to 150, and none under 90 was compared. For a line near 90 cm⁻¹ that pressure softens fast, they were −5.9 and −4.4.", "Polar modes are taken at their transverse frequencies.", "The remaining notes are on the crystal's structure and ground state.", "The gap in r²SCAN is typically 20 to 30% too narrow, by our tests."], "values": {"highest_mode_slope_cm-1_per_GPa": 7.4, "highest_mode_gruneisen_parameter": 1.77, "least_gruneisen_parameter_of_modes_from_50_cm-1": -1.3, "modes": [{"frequency_cm-1": 56, "symmetry": "T1", "allowed_in": "neither Raman nor infrared", "gruneisen_parameter": -1.3, "slope_cm-1_per_GPa": -1.1, "kinetic_energy_and_motion": "Zn 52%, Se 48%"}, {"frequency_cm-1": 56, "symmetry": "E", "allowed_in": "Raman", "gruneisen_parameter": -1.2, "slope_cm-1_per_GPa": -1.1, "kinetic_energy_and_motion": "Zn 52%, Se 48%"}, {"frequency_cm-1": 58, "symmetry": "T2", "allowed_in": "Raman and infrared", "gruneisen_parameter": -1.3, "slope_cm-1_per_GPa": -1.1, "kinetic_energy_and_motion": "Zn 57%, Se 38%"}, {"frequency_cm-1": 73, "symmetry": "T1", "allowed_in": "neither Raman nor infrared", "gruneisen_parameter": -1.1, "slope_cm-1_per_GPa": -1.3, "kinetic_energy_and_motion": "Zn 63%, Se 37%"}, {"frequency_cm-1": 76, "symmetry": "T2", "allowed_in": "Raman and infrared", "gruneisen_parameter": -0.9, "slope_cm-1_per_GPa": -1.0, "kinetic_energy_and_motion": "Zn 70%, Se 25%"}, {"frequency_cm-1": 172, "symmetry": "A1", "allowed_in": "Raman", "gruneisen_parameter": 0.58, "slope_cm-1_per_GPa": 1.5, "kinetic_energy_and_motion": "Zn 63%, Se 37%"}, {"frequency_cm-1": 177, "symmetry": "T2", "allowed_in": "Raman and infrared", "gruneisen_parameter": 0.68, "slope_cm-1_per_GPa": 1.8, "kinetic_energy_and_motion": "Zn 71%, Se 28%"}, {"frequency_cm-1": 200, "symmetry": "E", "allowed_in": "Raman", "gruneisen_parameter": 1.21, "slope_cm-1_per_GPa": 3.6, "kinetic_energy_and_motion": "Zn 91%; stretches Zn–Se"}, {"frequency_cm-1": 200, "symmetry": "A1", "allowed_in": "Raman", "gruneisen_parameter": 1.15, "slope_cm-1_per_GPa": 3.5, "kinetic_energy_and_motion": "Zn 99%"}, {"frequency_cm-1": 200, "symmetry": "T2", "allowed_in": "Raman and infrared", "gruneisen_parameter": 1.46, "slope_cm-1_per_GPa": 4.4, "kinetic_energy_and_motion": "Se 88%"}, {"frequency_cm-1": 203, "symmetry": "T1", "allowed_in": "neither Raman nor infrared", "gruneisen_parameter": 2.05, "slope_cm-1_per_GPa": 6.2, "kinetic_energy_and_motion": "Se 56%, Zn 44%; stretches Zn–Se"}, {"frequency_cm-1": 205, "symmetry": "T2", "allowed_in": "Raman and infrared", "gruneisen_parameter": 1.73, "slope_cm-1_per_GPa": 5.3, "kinetic_energy_and_motion": "Se 54%, Zn 46%; stretches Zn–Se"}, {"frequency_cm-1": 211, "symmetry": "E", "allowed_in": "Raman", "gruneisen_parameter": 1.73, "slope_cm-1_per_GPa": 5.5, "kinetic_energy_and_motion": "Zn 57%, Se 43%; stretches Zn–Se"}, {"frequency_cm-1": 211, "symmetry": "T2", "allowed_in": "Raman and infrared", "gruneisen_parameter": 1.87, "slope_cm-1_per_GPa": 5.9, "kinetic_energy_and_motion": "Se 54%, Zn 46%; stretches Zn–Se"}, {"frequency_cm-1": 215, "symmetry": "T1", "allowed_in": "neither Raman nor infrared", "gruneisen_parameter": 1.96, "slope_cm-1_per_GPa": 6.3, "kinetic_energy_and_motion": "Se 58%, Zn 42%; stretches Zn–Se"}, {"frequency_cm-1": 216, "symmetry": "A1", "allowed_in": "Raman", "gruneisen_parameter": 1.69, "slope_cm-1_per_GPa": 5.5, "kinetic_energy_and_motion": "Se 62%, Zn 38%; stretches Zn–Se"}, {"frequency_cm-1": 218, "symmetry": "T2", "allowed_in": "Raman and infrared", "gruneisen_parameter": 1.8, "slope_cm-1_per_GPa": 5.9, "kinetic_energy_and_motion": "Se 60%, Zn 40%; stretches Zn–Se"}, {"frequency_cm-1": 279, "symmetry": "T2", "allowed_in": "Raman and infrared", "gruneisen_parameter": 1.77, "slope_cm-1_per_GPa": 7.4, "kinetic_energy_and_motion": "S 86%; stretches Zn–S"}], "bulk_modulus_GPa": 67}, "structure": {"cell": {"a": 11.264}, "sites": [["Zn", "16e", 0.1252, 0.1252, 0.1252], ["Zn", "16e", 0.6216, 0.6216, 0.6216], ["Se", "4a", 0, 0, 0], ["Se", "24g", 0.5006, 0.25, 0.25], ["S", "4b", 0.5, 0.5, 0.5]], "relaxed_in": "r²SCAN", "starting_structure": "an ordered model of a disordered alloy, made by putting other elements into a structure from the Materials Project or the Crystallography Open Database and relaxing it with the learned potential PET-OMat"}, "ground_state": {"method": "r²SCAN", "program": "dft", "energy_above_hull_meV_per_atom": 5, "magnetic_order": "none"}, "notes_on_the_results": {"notes": ["A separate calculation of its harmonic spectrum, by frozen waves, found no imaginary mode at its own wavevectors."]}, "run_times": {"this_property": ["r²SCAN relaxation in a fixed cell, 3 runs (16 atoms, 5×5×5 k-mesh): from 11 s (2 steps) to 16 s (3 steps) on 16 vCPUs (AMD EPYC), summing to 43 s.", "r²SCAN DFPT Γ-point phonons with their ground state, 3 runs (16 atoms, 4×4×4 k-mesh): 51 s to 2.3 min each on 16 vCPUs, summing to 4.1 min.", "Together these used 78 vCPU-minutes."]}}